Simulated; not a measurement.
{"formula": "Sc4ZrCu", "space_group": "P4/mmm", "property": "plasma frequency and Fermi velocity", "method": {"name": "r²SCAN", "program": "The DFT code and BoltzTraP2 26.3.1", "known_error": "In our tests on 28 metals, its plasma frequencies missed the measured ones by 13% in the median and were mostly too high, most of all in the magnets Fe and FeSn, at 1.7 and 2.6 times the measured."}, "notes": ["BoltzTraP2 interpolated the bands from 6468 irreducible k-points. The sums over the Fermi surface are at 300 K, without spin–orbit coupling. The plasma frequency is Drude's, unscreened. All electrons are taken to have one mean free path λ, which isn't calculated. Correlations that make electrons heavier are left out."], "values": {"plasma_frequency_eV": 2.9, "rms_fermi_velocity_1e5_m_per_s": 2.38, "resistivity_times_mean_free_path_1e-16_ohm_m2": 15.9, "lowest_plasma_frequency_eV": 1.99, "highest_plasma_frequency_eV": 3.27, "resistivity_times_mean_free_path_along_best_axis_1e-16_ohm_m2": 13.3, "resistivity_times_mean_free_path_along_worst_axis_1e-16_ohm_m2": 25.5}, "structure": {"cell": {"a": 3.205, "c": 12.928}, "sites": [["Sc", "2g", 0, 0, 0.3751], ["Sc", "2h", 0.5, 0.5, 0.1752], ["Zr", "1a", 0, 0, 0], ["Cu", "1d", 0.5, 0.5, 0.5]], "relaxed_in": "r²SCAN", "starting_structure": "a calculated one from the Alexandria database"}, "ground_state": {"method": "r²SCAN", "program": "dft", "energy_above_hull_meV_per_atom": 64, "magnetic_order": "none"}, "notes_on_the_results": {"notes": ["The plasma frequency is 3.27 eV in the ab plane and 1.99 along c, with a root mean square of 2.90. On their own k-mesh, these sums have 1.26 states per eV and atom at the Fermi level.", "The resistivity times λ is 13.3 × 10⁻¹⁶ Ω m² in the ab plane and 25.5 along c, with a harmonic mean of 15.9."]}, "run_times": {"this_property": ["r²SCAN single point with band energies, 2 runs (6 atoms, 324 k-points): 19 s (bands at 162 k-points) and 23 s (bands at 72 k-points) on 4 vCPUs (Intel Xeon).", "r²SCAN single point with band energies, 12 runs (6 atoms, 324 k-points): from 6 s (bands at 320 k-points) to 26 s (bands at 2,156 k-points) on 16 vCPUs, summing to 2.4 min.", "BoltzTraP2, band interpolation and Boltzmann transport, 5 runs (6 atoms, 7 bands): from 6 s (72 irreducible k-points) to 58 s (2,436 irreducible k-points) on 4 vCPUs (AMD EPYC), summing to 90 s.", "BoltzTraP2, band interpolation and Boltzmann transport (6 atoms, 7 bands, 6,468 irreducible k-points): 3.1 min on 32 vCPUs (Intel Xeon).", "Together these used 2.4 vCPU-hours."]}}